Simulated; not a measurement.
{"formula": "PdHfTe2", "space_group": "P2_1/c", "property": "electric field gradients and quadrupole couplings", "method": {"name": "r²SCAN+rVV10", "program": "dft", "known_error": "In our tests on 74 crystals, 83 quadrupole couplings of various elements lay typically 10% from the measured ones, and within 25% four times in five, though small ones can be far off."}, "notes": ["The gradients are for atoms at rest. Vzz is the tensor's principal value of largest size. A coupling is the size of eQVzz/h, for the isotope's tabulated quadrupole moment Q (Stone, IAEA, INDC(NDS)-0833, 2021). A site's number counts its element's sites in the structure's order.", "Spin–orbit coupling is left out, which can move the gradients at and beside Hf and Te. In our tests it moved some heavy elements' by next to nothing, and Bi's in Bi₂Se₃ by over half.", "The remaining notes are on the crystal's structure and ground state.", "Without spin–orbit coupling, a narrow gap in r²SCAN+rVV10 of a compound of Sb, Te, Hg or Tl can be too wide as well as too narrow.", "With spin–orbit coupling a gap in r²SCAN+rVV10 is usually too narrow, so it needn't be nearer the real one than the gap without."], "caution": "Some of these results are doubtful; see the notes after them.", "structure": {"cell": {"a": 8.308, "b": 6.847, "c": 8.462, "beta": 116.76}, "sites": [["Pd", "4e", 0.1068, 0.1583, 0.0632], ["Hf", "4e", 0.0269, 0.5356, 0.8095], ["Te", "4e", 0.2283, 0.732, 0.1595], ["Te", "4e", 0.3153, 0.2441, 0.4045]], "relaxed_in": "r²SCAN+rVV10", "starting_structure": "a calculated one from the Alexandria database"}, "values": {"sites": {"Pd": {"Vzz_1e21_V_per_m2": null}, "Hf": {"Vzz_1e21_V_per_m2": -18.4, "asymmetry": 0.97, "isotope": "177Hf", "quadrupole_coupling_size_MHz": 1499, "highest_NQR_line_MHz": 289}, "Te1": {"Vzz_1e21_V_per_m2": 24.7, "asymmetry": 0.32}, "Te2": {"Vzz_1e21_V_per_m2": 21.4, "asymmetry": 0.88}}}, "ground_state": {"method": "r²SCAN+rVV10", "program": "dft", "energy_above_hull_meV_per_atom": 42, "magnetic_order": "none"}, "notes_on_the_results": {"notes": ["In 10²¹ V/m², Vzz comes out as +8.15 (asymmetry 0.27) at Pd. That isn't given as a value, since it's what is left of large parts that cancel, on which our codes have disagreed.", "Where the asymmetry is near 1, Vzz's sign and axis say little.", "The remaining notes are on the crystal's structure and ground state.", "Spin–orbit coupling takes the ground state's density of states at the Fermi level from 0.00 to 0.03 per eV per atom."]}, "run_times": {"this_property": ["r²SCAN+rVV10 single point with electric field gradients (16 atoms, 90 k-points): 11 s on 16 vCPUs (AMD EPYC)."]}}